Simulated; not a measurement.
{"formula": "Na2Al2O(BO3)2", "space_group": "Cc", "property": "orbital make-up of the electronic states", "method": {"name": "r²SCAN, with Löwdin's projections of the states", "program": "our DFT code", "known_error": "In our tests on 61 crystals, our DFT code and VASP agreed within 0.05 eV on a centre and 1 point on a share nine times in ten, but another choice of orbitals often changes a share by 10 to 60% of itself, and typically moves a centre by 0.1 eV, or by 0.3 for an early metal's d and 0.7 for a metal's p."}, "notes": ["Our DFT code projects the states on free atoms' orbitals, made orthogonal by Löwdin's method, and our own script averages over energy, so counts and shares are approximate.", "A shell's centre is the mean energy of the middle 80% of its filled states, over all its element's atoms, and its marks are the means around their 10% and 90% points. Its count includes its share of the bonds, so a formally empty shell has one too.", "What a shell has below the lowest energy that is counted, as in the 2s bands of N, O and F, is left out, so its count can be short.", "Energies are from the valence-band top, and states are counted down to −12 eV. A shell may have gaps between its marks, so its centre is a mean and needn't be a level. Weight in a distant band can pull a mark far out, and the centre too.", "The shares of the highest filled and the lowest empty state are means over any states that are degenerate with them. Those within 0.3 eV can differ, since a flatter band nearby can outweigh that state.", "The remaining notes are on the crystal's structure and ground state.", "The gap in r²SCAN is typically 20 to 30% too narrow, by our tests."], "caution": "Some of these results are doubtful; see the notes after them.", "structure": {"cell": {"a": 4.797, "b": 8.293, "c": 15.072, "beta": 90.76}, "sites": [["Na", "4a", 0, 0.0069, 0], ["Na", "4a", 0.0242, 0.0079, 0.2491], ["Al", "4a", 0.0011, 0.3162, 0.3598], ["Al", "4a", 0.4711, 0.1555, 0.6385], ["B", "4a", 0.0269, 0.3498, 0.8942], ["B", "4a", 0.4838, 0.1909, 0.1034], ["O", "4a", 0.1546, 0.4979, 0.8863], ["O", "4a", 0.19, 0.2197, 0.9172], ["O", "4a", 0.2453, 0.1614, 0.3791], ["O", "4a", 0.2579, 0.2927, 0.5798], ["O", "4a", 0.3285, 0.3284, 0.1171], ["O", "4a", 0.3621, 0.0425, 0.1137], ["O", "4a", 0.4064, 0.1927, 0.749]], "relaxed_in": "r²SCAN", "starting_structure": "a calculated one from the Alexandria database"}, "values": {"filled_shells": {"Al 3p": {"electrons_per_atom": 0.7, "centre_eV": -3.4, "lower_mark_eV": -5.7, "upper_mark_eV": -1.1}, "B 2p": {"electrons_per_atom": 1.1, "centre_eV": -4.16, "lower_mark_eV": -5.4, "upper_mark_eV": -2.6}, "O 2p": {"electrons_per_atom": 5.1, "centre_eV": -2.32, "lower_mark_eV": -5.7, "upper_mark_eV": -0.4}}, "shares_within_0.3_eV_of_the_valence_band_top_percent": {"O 2p": 97, "Al 3p": 1, "the rest": 2}, "shares_within_0.3_eV_of_the_conduction_band_bottom_percent": {"O 2p": 3, "Al 3p": 2, "the rest": 95}, "shares_of_the_highest_filled_state_percent": {"O 2p": 98, "the rest": 1}, "shares_of_the_lowest_empty_state_percent": {"O 2p": 1, "Al 3p": 1, "the rest": 98}}, "ground_state": {"method": "r²SCAN", "program": "our DFT code", "energy_above_hull_meV_per_atom": 7, "magnetic_order": "none"}, "notes_on_the_results": {"notes": ["The rest of the states lies in shells that aren't named, such as most elements' outer s, or in no orbital, as between the atoms. At the conduction-band bottom it is so large that the named shells are a poor description. Most metals' empty p shells aren't projected on, so their neighbours' counts and shares take in part of that weight."]}, "run_times": {"this_property": ["Our DFT code, r²SCAN single point with density of states (26 atoms, 108 k-points, 784-point k-mesh for the density of states): 2.1 min on 16 vCPUs (Intel Xeon)."]}}